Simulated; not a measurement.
{"formula": "Pd7SnGe2", "space_group": "I4/mmm", "property": "optical response and colour of a metal", "method": {"name": "r²SCAN", "program": "dft", "known_error": "In our tests on 21 metals, its reflectance near 633 nm missed the measured one by 4 percentage points in the median, but by 19 to 28 in copper, TiN and AuAl₂, and in an earlier test by 38 in VN."}, "notes": ["The spectrum is that of independent particles, without local fields or spin–orbit coupling. The free electrons' damping isn't calculated, but taken as 0.1 eV. The transitions between bands are smeared by 0.1 eV, and their lifetimes, which would smooth peaks and dips, are left out.", "A reflectance is a flat surface's at normal incidence, and the colour is that of its mirror reflection in daylight. They and ε are means over polarisations. The film is free-standing and has that mean ε, and the sunlight is AM1.5G. The sphere is far smaller than the wavelength, and a value for a range is a mean over photon energy.", "The lowest plasmon is taken as the first energy at which ε₁ rises through zero with an ε₂ under 2, or under 5 if that zero is sharp."], "values": {"unscreened_plasma_energy_of_free_electrons_eV": 5.17, "least_unscreened_plasma_energy_over_polarisations_eV": 5.0, "polarisation_of_plasmon_and_onset": "none, as they are those of the mean ε", "lowest_plasmon_eV": null, "interband_onset_eV": null, "reflectance_percent": {"450 nm": 53, "550 nm": 60, "633 nm": 58, "650 nm": 59}, "permittivity_at_633_nm": {"ε1": -5.0, "ε2": 19}, "interband_ε2": {"0.5 eV": 78, "0.75 eV": 33, "1 eV": 21, "1.25 eV": 24, "1.5 eV": 22, "2 eV": 19, "3 eV": 10, "5 eV": 6.4}, "plasmonic_quality_−ε1/ε2_at_633_nm": 0.26, "colour_CIELAB": {"L*": 81, "a*": -2, "b*": 5, "C*": 6}, "sunlight_absorbed_by_an_opaque_piece_percent": 38, "daylight_through_a_10_nm_film_percent": 25, "width_of_hyperbolic_range_eV": 0.0, "absorption_of_a_small_sphere_in_water_um2_per_um3": {"400 to 700 nm": 19, "700 to 1350 nm": 5.7}, "mean_interband_ε2_from_800_to_2500_nm": 31}, "structure": {"cell": {"a": 4.028, "c": 19.969}, "sites": [["Pd", "2a", 0, 0, 0], ["Pd", "4d", 0, 0.5, 0.25], ["Pd", "8g", 0, 0.5, 0.1008], ["Sn", "2b", 0, 0, 0.5], ["Ge", "4e", 0, 0, 0.1737]], "relaxed_in": "r²SCAN", "starting_structure": "a calculated one from the Alexandria database"}, "ground_state": {"method": "r²SCAN", "program": "dft", "energy_above_hull_meV_per_atom": 30, "magnetic_order": "none"}, "notes_on_the_results": {"notes": ["The free electrons' plasma energy is 5.17 eV (5.0 across c and 5.5 along c). The mean ε₁ first rises through zero at 6.72 eV, but with an ε₂ of 4.2 that is too damped to count as a plasmon. With such a loss a zero counts only if its width is under a fifth of its energy, and this one's width is more than that energy. The mean ε has no plasmon up to 24 eV.", "The mean ε₂ of the transitions between bands is already over 1 at 0.3 eV, the lowest energy that is looked at, so no onset is given.", "At 633 nm, depending on the polarisation, it reflects 56% across c and 63% along c, a contrast of 7 points.", "The absorption of a small sphere of it in water has no strong, clear peak between 0.5 and 5 eV, but rises to 65 μm² per μm³ by 5 eV. The sphere's plasmon needs ε₁ near −3.5 and a small ε₂.", "From 6.51 eV to 8 eV, the highest that is looked at, ε₁ is negative for one polarisation and positive for another, and that is the widest of several such stretches. But to count as hyperbolic it has to be larger in size than ε₂ in both, and no such range is 0.05 eV wide. Within that stretch it comes nearest at 7.72 eV, where ε is 0.36 + 3.5i across c and −0.35 + 3.5i along c."]}, "run_times": {"this_property": ["r²SCAN single point with independent-particle optics (10 atoms, 512 k-points, 170 bands, k·p interpolation between the k-points): 2.6 min on 4 vCPUs (AMD EPYC)."]}}